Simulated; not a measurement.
{"formula": "CaPdAu4", "space_group": "F-43m", "property": "electric field gradients and quadrupole couplings", "method": {"name": "r²SCAN", "program": "dft", "known_error": "These runs use's own PAW data, which differ from the ground state's."}, "notes": ["The gradients are for atoms at rest. Vzz is the tensor's principal value of largest size. A coupling is the size of eQVzz/h, for the isotope's tabulated quadrupole moment Q (Stone, IAEA, INDC(NDS)-0833, 2021).", "Spin–orbit coupling is left out, which can move the gradients at and beside Au. In our tests it moved some heavy elements' by next to nothing, and Bi's in Bi₂Se₃ by over half."], "structure": {"cell": {"a": 7.738}, "sites": [["Ca", "4a", 0, 0, 0], ["Pd", "4c", 0.25, 0.25, 0.25], ["Au", "16e", 0.6246, 0.6246, 0.6246]], "relaxed_in": "r²SCAN", "starting_structure": "a calculated one from the Alexandria database"}, "values": {"sites": {"Ca": {"Vzz_1e21_V_per_m2": 0.0}, "Pd": {"Vzz_1e21_V_per_m2": 0.0}, "Au": {"Vzz_1e21_V_per_m2": -25.1, "asymmetry": 0.0, "Vzz_axis": "along ⟨111⟩", "isotope": "197Au", "quadrupole_coupling_size_MHz": 332, "highest_NQR_line_MHz": 166}}}, "ground_state": {"method": "r²SCAN", "program": "dft", "energy_above_hull_meV_per_atom": 51, "magnetic_order": "none"}, "notes_on_the_results": {"notes": ["Among the atoms of Au, Vzz lies along 4 different directions.", "By Löwdin's projections in the DFT code, Au's d orbitals hold 9.71 electrons, and dxy + dx²−y² − (dxz + dyz)/2 − dz² is +0.05, with z along the axis of Vzz. These counts move charge from anions to cations, so they compare only between sites with like neighbours, and to about 0.03 electron. A positive imbalance makes Vzz more positive, but uneven p orbitals, which aren't counted, often outweigh it.", "The gradient at Au is less sure than the known error says. Those of linear gold(I) were 11 to 38% too small, and those of square-planar gold(III) up to 1.9 mm/s off, most of all where the measured one is near zero."]}, "run_times": {"this_property": ["r²SCAN single point with electric field gradients (6 atoms, 15×15×15 k-mesh): 46 s on 4 vCPUs (Intel Xeon).", "r²SCAN single point with electric field gradients on a coarser k-mesh as a check (6 atoms, 12×12×12 k-mesh): 34 s on 4 vCPUs (Intel Xeon).", "r²SCAN single point (6 atoms, 9×9×9 k-mesh): 15 s on 4 vCPUs (AMD EPYC).", "Together these used 6.3 vCPU-minutes."]}}